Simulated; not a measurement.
{"material": "amorphous In₈₄Sn₆Ga₅Zn₅ oxide", "family": "amorphous oxide semiconductors", "design": {"base": "In", "second": "Sn", "second_percent": 6, "third": "Zn", "third_percent": 5, "fourth": "Ga", "fourth_percent": 5}, "nominal_atomic_percent": {"Ga": 2.0, "In": 33.53, "O": 60.08, "Sn": 2.4, "Zn": 2.0}, "method": "One cell of this glass, which learned potentials quenched from the melt and DFT then relaxed. One cell's values scatter about the glass's. Springs kept the hot anions from pairing. So fast a quench leaves more disorder than a real glass has, and the composition may really crystallise or unmix. VASP then calculated the cells in r²SCAN+rVV10 at one k-point, without spin. A cell counts as relaxed if no force is over 0.15 eV/Å. A learned potential proposes how the ions follow a strain or a field, and directions in which it slides are pinned. That can leave one cell's modulus a fifth too high. The moduli are Voigt's averages, an upper bound. Neighbours are counted within 1.32 times the cation's usual distance to its three nearest anions, and their means are over the cations. The mean bond length averages each kind of bond's median. The formation energy is from the elements' crystals and molecules, whose runs had their own cutoff and k-meshes, with no correction. The electrons' responses are plain r²SCAN's. ε∞ is from our DFT code, by perturbation theory on a 3×3×3 mesh, with the cells as VASP had relaxed them. The ions' part of κ is VASP's, with Born charges from a finite field at one k-point. The spectrum is VASP's, of independent electrons on a 3×3×3 mesh, with the empty bands raised by HSE06's shift. Tauc's line is fitted where α is 30,000 to 200,000 per cm, and no gap is given where it ends well below the cells' lowest transitions. The index is at 633 nm, from our DFT code's ε∞, with that spectrum's dispersion.", "check_against_measurements": {"summary": "Against measurements on dense films and bulk glasses of oxides and oxynitrides, this method's mean error, and its root-mean-square error in a change, were: density 1% low and 5% (45 cases); Young's modulus 18% low and 21% (29 cases); index 1% high and 3% (34 cases); dielectric constant κ 3% low and 37% (76 cases); Tauc gap 13% low and 23% (31 cases, and 1 with no value). Over amorphous materials of all sorts, they were 1% high and 2% for 50 bond lengths, and 1% high and 13% for 53 coordination numbers. No formation energy or thermal conductivity was compared. Those cases had ε∞ from VASP's finite field at one k-point, so the index and κ with our DFT code's ε∞ haven't been compared with measurements.", "properties": {"density": {"bar": "met", "least_change_taken_as_resolved": "12%"}, "Young's modulus": {"bar": "missed, with an error in a change of 21% (23% among films), against a bar of 11% and 64% for predicting no change", "least_change_taken_as_resolved": "26%"}, "refractive index": {"bar": "missed, with an error in a change of 4.1% among films, against a bar of 3.5% and 19% for predicting no change", "least_change_taken_as_resolved": "7%"}, "dielectric constant κ": {"bar": "missed, with an error in a change of 37% (45% among films), against a bar of 15% and 90% for predicting no change", "least_change_taken_as_resolved": "57%"}, "mean bond length": {"bar": "missed, with an error in a change of 2.7% among films, against a bar of 2% and 22% for predicting no change", "least_change_taken_as_resolved": "4%"}, "mean coordination number": {"bar": "missed, with an error in a change of 13% (15% among films), against a bar of 10% and 69% for predicting no change", "least_change_taken_as_resolved": "17%"}}}, "atoms_in_the_cell": {"Ga": 2, "In": 34, "O": 60, "Sn": 2, "Zn": 2}, "density_g_per_cm3": 6.776, "youngs_modulus_gpa": 118.161, "mean_coordination": 5.575, "mean_bond_length_angstrom": 2.15, "formation_energy_ev_per_atom": -1.784, "static_dielectric_constant": 17.5, "refractive_index": 2.206, "bulk_modulus_gpa": 113.767, "shear_modulus_gpa": 44.525, "electronic_dielectric_constant": 4.526, "hse06_gap_between_levels_at_gamma_ev": 2.066, "failures": [], "structure_from_the_learned_potential": {"cubic_cell_side_angstrom": 10.976, "positions_angstrom": {"Ga": [[0.692, 10.716, 0.096], [0.015, 7.615, 2.496]], "In": [[10.347, 8.839, 8.889], [3.831, 4.212, 10.645], [6.222, 9.561, 9.337], [4.405, 6.689, 7.642], [1.621, 4.836, 1.981], [3.637, 0.736, 10.508], [7.133, 4.5, 1.872], [7.05, 1.072, 2.455], [2.394, 7.587, 10.966], [8.008, 8.494, 3.834], [1.978, 1.672, 2.376], [2.407, 9.367, 2.973], [0.234, 9.354, 5.861], [2.662, 9.241, 8.217], [6.835, 5.048, 5.589], [0.904, 1.176, 7.608], [10.321, 10.727, 2.978], [6.835, 5.65, 9.48], [2.091, 6.373, 4.898], [9.212, 1.774, 5.421], [3.83, 3.551, 7.672], [6.48, 2.298, 10.448], [5.304, 9.609, 1.748], [6.087, 1.459, 6.019], [4.974, 8.864, 5.12], [8.598, 9.003, 0.614], [8.83, 0.461, 8.631], [4.514, 6.509, 2.697], [9.085, 3.97, 7.955], [1.24, 5.831, 7.939], [9.876, 5.841, 10.932], [3.093, 0.583, 5.245], [0.727, 3.061, 10.056], [7.493, 7.769, 6.983]], "O": [[5.578, 3.762, 0.711], [7.016, 0.537, 9.56], [8.144, 9.298, 8.292], [0.93, 8.207, 4.184], [5.445, 0.66, 1.044], [3.559, 8.459, 1.441], [2.563, 2.25, 6.708], [4.17, 10.008, 9.462], [9.36, 7.642, 10.188], [8.939, 4.388, 3.007], [8.123, 10.237, 2.326], [0.31, 5.936, 3.342], [6.25, 2.073, 4.027], [3.109, 2.326, 4.042], [4.764, 0.005, 6.33], [10.636, 4.003, 0.63], [0.173, 1.888, 5.783], [9.597, 9.856, 4.698], [10.582, 5.06, 9.029], [2.416, 0.076, 1.066], [0.723, 6.635, 0.927], [5.775, 6.748, 6.001], [10.934, 1.157, 1.394], [10.21, 2.265, 8.635], [8.499, 6.64, 5.004], [7.888, 5.749, 7.597], [0.4, 7.804, 7.337], [4.219, 10.307, 3.645], [9.178, 7.704, 2.245], [10.441, 10.547, 7.59], [3.483, 7.684, 4.069], [6.059, 7.54, 8.697], [7.984, 2.532, 1.214], [6.577, 8.88, 0.27], [9.85, 10.413, 10.426], [6.989, 9.207, 5.513], [3.384, 5.846, 0.92], [9.117, 1.493, 3.426], [5.916, 4.98, 3.52], [3.661, 8.361, 6.682], [7.926, 1.425, 6.915], [2.295, 3.143, 0.796], [0.513, 5.007, 5.818], [1.497, 1.064, 9.709], [7.558, 3.64, 9.29], [7.808, 5.721, 0.353], [8.755, 3.901, 5.764], [2.94, 5.443, 6.672], [2.224, 4.164, 9.092], [1.317, 9.24, 9.946], [1.416, 0.089, 3.812], [4.881, 5.019, 8.906], [5.38, 3.504, 6.152], [4.449, 2.361, 9.527], [0.609, 3.22, 3.17], [1.883, 10.457, 6.651], [3.073, 5.02, 3.547], [0.432, 9.35, 1.738], [6.018, 8.056, 3.033], [2.687, 7.123, 8.983]], "Sn": [[9.872, 2.814, 2.066], [9.874, 5.246, 4.599]], "Zn": [[1.465, 3.185, 5.129], [4.641, 3.502, 4.05]]}}, "structure_relaxed_by_dft": {"cubic_cell_side_angstrom": 10.96, "positions_angstrom": {"Ga": [[0.692, 10.691, 0.094], [0.01, 7.599, 2.49]], "In": [[10.328, 8.825, 8.863], [3.827, 4.207, 10.632], [6.206, 9.542, 9.301], [4.396, 6.673, 7.625], [1.623, 4.828, 1.986], [3.628, 0.731, 10.493], [7.124, 4.502, 1.872], [7.033, 1.079, 2.457], [2.394, 7.573, 10.944], [7.993, 8.493, 3.832], [1.974, 1.673, 2.374], [2.399, 9.37, 2.95], [0.23, 9.357, 5.842], [2.648, 9.221, 8.196], [6.824, 5.031, 5.585], [0.914, 1.178, 7.598], [10.297, 10.712, 2.957], [6.825, 5.637, 9.462], [2.085, 6.379, 4.904], [9.205, 1.72, 5.411], [3.825, 3.547, 7.665], [6.468, 2.288, 10.441], [5.304, 9.59, 1.74], [6.079, 1.454, 6.038], [4.961, 8.849, 5.107], [8.58, 8.987, 0.607], [8.821, 0.463, 8.632], [4.509, 6.491, 2.702], [9.07, 3.943, 7.931], [1.23, 5.811, 7.926], [9.861, 5.825, 10.912], [3.096, 0.58, 5.238], [0.729, 3.042, 10.054], [7.489, 7.747, 6.96]], "O": [[5.565, 3.758, 0.724], [6.991, 0.53, 9.532], [8.148, 9.272, 8.268], [0.908, 8.214, 4.165], [5.435, 0.665, 1.04], [3.556, 8.459, 1.423], [2.574, 2.238, 6.699], [4.155, 9.987, 9.441], [9.372, 7.632, 10.183], [8.937, 4.402, 2.992], [8.089, 10.217, 2.322], [0.321, 5.925, 3.357], [6.248, 2.064, 4.044], [3.116, 2.313, 4.028], [4.763, 10.945, 6.333], [10.631, 4.005, 0.635], [0.171, 1.925, 5.798], [9.565, 9.888, 4.701], [10.555, 5.048, 9.012], [2.418, 0.066, 1.079], [0.729, 6.621, 0.929], [5.761, 6.738, 5.976], [10.921, 1.169, 1.372], [10.2, 2.254, 8.645], [8.515, 6.66, 5.011], [7.88, 5.728, 7.58], [0.41, 7.793, 7.308], [4.212, 10.304, 3.636], [9.152, 7.692, 2.246], [10.429, 10.542, 7.57], [3.455, 7.684, 4.042], [6.046, 7.525, 8.673], [7.974, 2.532, 1.207], [6.561, 8.863, 0.252], [9.821, 10.405, 10.41], [6.975, 9.204, 5.507], [3.392, 5.843, 0.925], [9.102, 1.495, 3.411], [5.916, 4.974, 3.526], [3.638, 8.335, 6.655], [7.922, 1.446, 6.928], [2.3, 3.133, 0.797], [0.509, 5.002, 5.834], [1.508, 1.048, 9.696], [7.547, 3.624, 9.278], [7.793, 5.725, 0.351], [8.741, 3.879, 5.738], [2.939, 5.423, 6.656], [2.213, 4.153, 9.082], [1.308, 9.216, 9.921], [1.393, 0.098, 3.809], [4.876, 5.008, 8.9], [5.375, 3.495, 6.155], [4.447, 2.354, 9.511], [0.607, 3.217, 3.169], [1.885, 10.442, 6.631], [3.066, 5.007, 3.563], [0.417, 9.34, 1.714], [6.008, 8.036, 3.035], [2.674, 7.097, 8.965]], "Sn": [[9.856, 2.817, 2.063], [9.859, 5.235, 4.604]], "Zn": [[1.482, 3.196, 5.121], [4.636, 3.499, 4.051]]}}, "run_times": ["melt and quench on the learned potential PET-MAD-S 1.6, 6 runs (100 to 103 atoms): 2,657 to 8,429 s each on 16 vCPUs (AMD EPYC, Intel Xeon).", "r²SCAN response to a field in our DFT code, 4 runs (100 to 103 atoms): 27 to 35 s each on one H100."]}